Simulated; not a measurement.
{"formula": "Zn3BeTe4", "space_group": "I-42m", "property": "point defect", "of": {"defect": "Al on Zn's site", "site": ["Zn", "4d", 0, 0.5, 0.25]}, "method": {"name": "HSE06 supercell at one k-point, with the atoms held where r²SCAN+rVV10 left them after a search in PBEsol, and corrected for its size", "program": "VASP 6.6.1, with our DFT code for the band gap and the permittivities, and pydefect 0.10.1 for the correction"}, "notes": ["Charges from +1 to −3 were calculated, in a supercell of 48 atoms whose images lie 11.2 Å apart. There, at one mean-value k-point, away from Γ, VASP relaxed 18 defect structures with PBEsol, and then, with r²SCAN+rVV10, the best at each charge that the defect held. A relaxation stops, often at its first step in the second functional, once it is predicted to gain under 4 meV more in the first or 8 meV in the second, and that gain is counted. One that runs out of steps may have up to 50 meV left. The size correction (after Kumagai and Oba) uses a static permittivity of 9.8 to 9.9 by axis. Of two sites it is on the one that is lowest at a charge of +1, by 0.04 eV in PBEsol. Its other charges were started only there, and on another site its levels may differ.", "Only the nearest neighbours are listed, so longer bonds may be left out.", "The remaining notes are on the crystal's structure and ground state.", "The gap in r²SCAN+rVV10 is typically 20 to 30% too narrow, by our tests.", "With spin–orbit coupling a gap in r²SCAN+rVV10 is usually too narrow, so it needn't be nearer the real one than the gap without."], "caution": "Some of these results are doubtful; see the notes after them.", "structure": {"cell": {"a": 5.972, "c": 11.918}, "sites": [["Zn", "2a", 0, 0, 0], ["Zn", "4d", 0, 0.5, 0.25], ["Be", "2b", 0, 0, 0.5], ["Te", "8i", 0.2368, 0.2368, 0.3802]], "relaxed_in": "r²SCAN+rVV10", "starting_structure": "a calculated one from the Alexandria database"}, "values": {"host_band_gap_eV": 2.78, "stable_charges": [1, -1], "transition_levels": [{"charges": "+1/-1", "above_valence_band_eV": 2.31, "below_conduction_band_eV": 0.47}]}, "ground_state": {"method": "r²SCAN+rVV10", "program": "our DFT code", "energy_above_hull_meV_per_atom": 6, "magnetic_order": "none"}, "notes_on_the_results": {"notes": ["VASP then ran HSE06 on six of the defect's structures and on the perfect cell, with the atoms held. Those are the states that were stable in r²SCAN or might become so, and the hybrid hasn't tested any other charge. The valence-band top is the perfect cell's highest level, moved by r²SCAN's step from its k-point to the true top, and the gap of 2.8 eV is HSE06's by our DFT code. These values leave out spin–orbit coupling, which narrows the ground state's gap by 0.27 eV.", "As the Fermi level rises through the gap, the defect's charge goes from +1 to −1. (+1/−1) lies 2.31 eV above the valence-band top and 0.47 eV below the conduction-band bottom. It takes more than one electron at once (negative U), and there the charge 0 lies 0.23 eV higher.", "Counting from the valence-band top, the study from r²SCAN+rVV10's energies, in the same gap, has (+1/−1) at 2.27 eV; (−1/−3) at 2.68 eV.", "At a charge of +1, it has 4 Te at 2.64 Å, where Zn had 4 Te at 2.62 Å. At a charge of −1, it has 3 Te at 2.73 to 2.79 Å, 2 Zn at 2.78 to 2.85 Å and 1 Be at 3.05 Å, where Zn had 4 Te at 2.62 Å (of which 1 Te is now 4.23 Å away), and lies 1.8 Å off the site.", "HSE06 often makes so wide a gap too narrow, by a few tenths of an eV or, in the widest, by over 2 eV, so levels may lie further from one edge or both than is given, and one just inside the true gap may be missed."], "on_the_method": {"known_error": "Twenty donors' levels were 0.13 eV from measured ones on average, but the eight deeper than 0.1 eV were 0.3 off and the worst 1.2."}}, "run_times": {"this_property": ["Our DFT code, r²SCAN single point, 2 runs (8 atoms): 8 s (200 k-points) and 13 s (75 k-points) on 4 vCPUs.", "Our DFT code, r²SCAN single point with band energies, 2 runs (8 atoms, 75 k-points): 8 s (bands at 25 k-points) and 21 s (bands at 49 k-points) on 4 vCPUs.", "Our DFT code, HSE06 single point with band energies (8 atoms, 75 k-points, bands at 4 k-points): 79 s on 16 vCPUs (AMD EPYC).", "Our DFT code, r²SCAN single point with band energies (8 atoms, 5×5×5 k-mesh, bands at 4 k-points): 10 s on 4 vCPUs (AMD EPYC).", "Our DFT code, r²SCAN DFPT Γ-point phonons, permittivity and Born charges with their ground state (8 atoms, 75 k-points, 7×7×7 k-mesh for the density and further k-points of its own for the field's response): 51 s on 16 vCPUs (AMD EPYC).", "pydefect, finite-size charge corrections, 28 runs: 2 to 3 s each on 4 vCPUs (AMD EPYC), summing to 59 s.", "Its runs, timed or not, include those on the perfect crystal, and the semilocal search for the defect's structures."]}}